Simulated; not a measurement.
{"formula": "Sr2InSn3", "space_group": "Cm", "property": "Mössbauer parameters", "of": {"nucleus": "119Sn"}, "method": {"name": "r²SCAN", "program": "dft", "known_error": "In our tests its isomer shifts missed 27 measured ones by 0.12 mm/s on average, and its splittings were typically a quarter off, and too large for tin(II)."}, "notes": ["The parameters are for atoms at rest. Velocities are for the γ ray of 23.87 keV. The splitting has the sign of eQVzz, for the excited level's tabulated quadrupole moment Q of −132 mb (Stone, IAEA, INDC(NDS)-0833, 2021). A site's number counts its element's sites in the structure's order.", "The isomer shift is against CaSnO₃ or SnO₂, from the density at the nucleus by a straight line that is fitted to the measured shifts of 27 sites. How well it ranks similar crystals hasn't been tested.", "Spin–orbit coupling is left out, which can move the gradients at and beside In and Sn. In our tests it moved some heavy elements' by next to nothing, and Bi's in Bi₂Se₃ by over half.", "Where the asymmetry is near 1, the signs and Vzz's axis say little."], "structure": {"cell": {"a": 12.518, "b": 4.747, "c": 7.857, "beta": 127.21}, "sites": [["Sr", "2a", 0, 0, 0], ["Sr", "2a", 0.1291, 0, 0.6305], ["In", "2a", 0.4062, 0, 0.2237], ["Sn", "2a", 0.4087, 0, 0.6145], ["Sn", "2a", 0.7187, 0, 0.4065], ["Sn", "2a", 0.7271, 0, 0.027]], "relaxed_in": "r²SCAN", "starting_structure": "a calculated one from the Alexandria database"}, "values": {"sites": {"Sn1": {"isomer_shift_mm_per_s": 2.31, "quadrupole_splitting_mm_per_s": -1.39, "Vzz_1e21_V_per_m2": 14.8, "asymmetry": 0.92, "Vzz_axis": "towards a neighbouring Sn"}, "Sn2": {"isomer_shift_mm_per_s": 2.31, "quadrupole_splitting_mm_per_s": -0.67, "Vzz_1e21_V_per_m2": 7.87, "asymmetry": 0.43, "Vzz_axis": "towards a neighbouring In"}, "Sn3": {"isomer_shift_mm_per_s": 2.18, "quadrupole_splitting_mm_per_s": 0.83, "Vzz_1e21_V_per_m2": -9.07, "asymmetry": 0.8, "Vzz_axis": "along b"}}, "mean_isomer_shift_mm_per_s": 2.27}, "ground_state": {"method": "r²SCAN", "program": "dft", "energy_above_hull_meV_per_atom": 79, "magnetic_order": "none"}, "notes_on_the_results": {"notes": ["By Löwdin's projections, Sn1's valence shell holds 1.42 s and 2.71 p electrons, of which the p orbital along the axis of Vzz holds 0.79 electrons, and the two across it 0.96 each on average; Sn2's valence shell holds 1.43 s and 2.63 p electrons, of which the p orbital along the axis of Vzz holds 0.82 electrons, and the two across it 0.91 each on average; Sn3's valence shell holds 1.36 s and 2.77 p electrons, of which the p orbital along the axis of Vzz holds 0.98 electrons, and the two across it 0.89 each on average. These counts move charge from anions to cations, so they compare only between sites with like neighbours, and to about 0.03 electron. In our tests an imbalance of under 0.2 electron followed the gradient poorly. In a few test crystals an s electron was worth about +3.6 mm/s of shift, and a p electron −0.4."]}, "run_times": {"this_property": ["r²SCAN single point with electric field gradients, 2 runs (6 atoms): 17 s (1,080 k-points) and 34 s (2,268 k-points) on 16 vCPUs (AMD EPYC).", "r²SCAN single point (6 atoms, 480 k-points): 46 s on 4 vCPUs (AMD EPYC).", "Together these used 17 vCPU-minutes."]}}